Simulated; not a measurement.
{"formula": "Au3ScO6", "space_group": "P-1", "property": "Seebeck coefficient against doping and temperature", "of": {"carriers": "electrons"}, "method": {"name": "Boltzmann equation at a constant relaxation time, on HSE06's bands with spin–orbit coupling, as our own script fitted them to its levels and r²SCAN's", "program": "The DFT code and BoltzTraP2 26.3.1", "known_error": "In our only tests with gaps over 1 eV in r²SCAN, on three oxides and TiCoSb, whose gaps reach 2.2 eV, it fell short of all 14 measured coefficients, typically by a third."}, "notes": ["BoltzTraP2 interpolated the bands from 423 k-points that symmetry leaves distinct, and misses further points near the edges by about 1 meV.", "Each mass is that of one parabolic band with as many electrons and the same conductivity or Seebeck coefficient.", "While one sign of carrier conducts, the coefficient depends on how the relaxation time changes with energy, and not on its length. The second set of values has scattering in proportion to the density of states, which in doped crystals missed measurements by more, nearly always falling short, and sometimes had the wrong sign.", "Doping only moves the Fermi level in the static crystal's bands, which is crude at 10²¹ per cm³. Phonon drag and polarons are left out, and whether the crystal can be so doped or so heated isn't calculated.", "The remaining notes are on the crystal's structure and ground state.", "In our tests on compounds of Rh, Ir, Pd, Pt or Au with oxygen or a halogen, the gap in r²SCAN was typically 30 to 50% narrower than HSE06's, which may itself be too wide."], "caution": "Some of these results are doubtful; see the notes after them.", "values": {"net_doping_per_cm3": [1e+18, 1e+19, 1e+20, 1e+21], "seebeck_coefficient_microvolt_per_K": {"300 K": [-703, -504, -308, -122], "600 K": [-769, -571, -373, -177], "900 K": [-801, -603, -404, -206]}, "seebeck_coefficient_with_scattering_by_density_of_states_microvolt_per_K": {"300 K": [-659, -461, -270, -110], "600 K": [-755, -556, -360, -173], "900 K": [-798, -600, -402, -208]}, "seebeck_coefficient_by_axis_microvolt_per_K": {"best conducting": {"300 K": [-707, -509, -312, -126], "600 K": [-773, -575, -377, -180], "900 K": [-805, -606, -408, -209]}, "second": {"300 K": [-687, -489, -292, -107], "600 K": [-753, -555, -357, -162], "900 K": [-787, -589, -390, -193]}, "third": {"300 K": [-683, -485, -289, -107], "600 K": [-746, -548, -350, -152], "900 K": [-775, -577, -378, -178]}}, "conductivity_over_relaxation_time_1e18_per_ohm_m_s": {"300 K": [0.017, 0.17, 1.7, 16], "600 K": [0.015, 0.15, 1.5, 15], "900 K": [0.014, 0.14, 1.4, 14]}, "conductivity_over_relaxation_time_by_axis_1e18_per_ohm_m_s": {"best conducting": {"300 K": [0.039, 0.39, 3.9, 38], "600 K": [0.037, 0.37, 3.7, 37], "900 K": [0.036, 0.36, 3.6, 35]}, "second": {"300 K": [0.0093, 0.093, 0.91, 7.8], "600 K": [0.0075, 0.075, 0.74, 6.8], "900 K": [0.0065, 0.065, 0.65, 6.1]}, "third": {"300 K": [0.0019, 0.018, 0.18, 1.5], "600 K": [0.0014, 0.014, 0.14, 1.3], "900 K": [0.0012, 0.012, 0.12, 1.1]}}, "fermi_level_above_the_conduction_band_bottom_eV": {"300 K": [-0.15, -0.09, -0.02, 0.06], "600 K": [-0.34, -0.23, -0.1, 0.04], "900 K": [-0.56, -0.38, -0.2, 0.0]}, "conductivity_mass_in_electron_masses": {"300 K": [1.7, 1.7, 1.7, 1.8], "600 K": [1.8, 1.8, 1.8, 1.9], "900 K": [1.9, 1.9, 2.0, 2.0]}, "seebeck_mass_in_electron_masses": {"300 K": [5.1, 5.1, 5.0, 4.6], "600 K": [4.2, 4.2, 4.2, 3.9], "900 K": [3.6, 3.6, 3.6, 3.4]}, "highest_power_factor_over_relaxation_time_1e10_W_per_m_K2_s": {"300 K": 25, "600 K": 46, "900 K": 60}, "doping_at_that_power_factor_per_cm3": {"300 K": 6e+20, "600 K": 1e+21, "900 K": 1e+21}, "seebeck_coefficient_at_that_power_factor_microvolt_per_K": {"300 K": -160, "600 K": -177, "900 K": -206}, "gap_of_these_bands_eV": 2.52}, "structure": {"cell": {"a": 4.367, "b": 5.727, "c": 5.832, "alpha": 67.9, "beta": 87.1, "gamma": 90.82}, "sites": [["Au", "1a", 0, 0, 0], ["Au", "1e", 0.5, 0.5, 0], ["Au", "1f", 0.5, 0, 0.5], ["Sc", "1g", 0, 0.5, 0.5], ["O", "2i", 0.1793, 0.1435, 0.6517], ["O", "2i", 0.2393, 0.6884, 0.154], ["O", "2i", 0.3172, 0.6549, 0.6745]], "relaxed_in": "r²SCAN", "starting_structure": "a guess, made by putting other elements into another crystal's structure, and relaxing or resizing it with learned potentials"}, "ground_state": {"method": "r²SCAN", "program": "dft", "energy_above_hull_meV_per_atom": 0, "magnetic_order": "none"}, "notes_on_the_results": {"notes": ["The bands are r²SCAN's, corrected by a fit to HSE06's own levels at 49 k-points. Near the edges the fit misses a point that is left out of it by about 3 meV, on average.", "The bands have a gap of 2.52 eV, against a gap of 1.26 eV in r²SCAN with spin–orbit coupling.", "Within 0.3 eV of their bottom, the conduction bands have minima at the zone-boundary point k = (0.5, 0.5, 0.5) (one valley) and at a point near k = (0.11, 0.07, 0.29) (2 valleys, 0.01 eV higher). Here k is in the reciprocal axes of the conventional cell. Valleys with a barrier of under 15 meV between them count as one.", "The values without an axis are for grains of all orientations side by side. In so low a symmetry the axes are the conductivity's principal ones, which are found anew at each doping and temperature. It can conduct under 5% as well along the third as it does at best, so the coefficient there is of little use.", "The highest power factor is sought among the dopings of 10¹⁷ to 10²¹ per cm³ that give the coefficient the carriers' own sign, and leave the Fermi level within 0.5 eV of the gap. At 600 and 900 K it is still rising at one of those limits."]}, "run_times": {"this_property": ["r²SCAN+SOC single point with band energies, 7 runs (10 atoms, 72 k-points): from 13 s (bands at 33 k-points) to 22 s (bands at 99 k-points) on 16 vCPUs, summing to 1.9 min.", "Gaussian-process model of a hybrid's correction to the bands, 3 runs: 1 to 2 s each on 4 vCPUs (AMD EPYC), summing to 5 s.", "HSE06+SOC single point with band energies, 2 runs (10 atoms, 36 k-points, light settings): 46 s (bands at 18 k-points) and 58 s (bands at 12 k-points) on 16 vCPUs (AMD EPYC).", "BoltzTraP2, band interpolation and Boltzmann transport (10 atoms, 6 bands, 423 irreducible k-points): 6 s on 4 vCPUs (AMD EPYC).", "BoltzTraP2, band interpolation and search for valleys (10 atoms, 6 bands, 423 irreducible k-points): 3 s on 4 vCPUs (AMD EPYC).", "Together these used 59 vCPU-minutes."]}}